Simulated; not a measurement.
{"formula": "Ba8Al10O5(BO3)12", "space_group": "P-1", "property": "point defect", "of": {"defect": "La on Ba's site", "site": ["Ba", "2i", 0.3041, 0.9251, 0.8476]}, "method": {"name": "r²SCAN supercell at one k-point, searched from several starting structures in PBEsol, relaxed in VASP, given its energies by single points in our DFT code, corrected for its size, and set against HSE06's band edges", "program": "VASP 6.6.1 for the supercells' structures, with our DFT code for their energies, our DFT code for the band edges and the permittivity, and pydefect 0.10.1 for the correction", "known_error": "Twenty donors' levels were 0.15 eV from measured ones on average, but the seven deeper than 0.1 eV were 0.4 off and the worst 1.4; formation energies were 0.5 eV off for Schottky and Frenkel pairs, nearly all in halides, and a like calculation of neutral oxygen vacancies was 0.8 eV off. All those tests but the oxygen vacancies' had VASP's energies for the supercells, and not our DFT code's. The cells weren't relaxed again in our DFT code, which would usually change the energies only slightly."}, "notes": ["Where La has a partly filled d or f shell, its levels are less sure, since r²SCAN misplaces such a shell.", "The remaining notes are on the crystal's structure and ground state.", "The gap in r²SCAN is typically 20 to 30% too narrow, by our tests."], "caution": "Some of these results are doubtful; see the notes after them.", "structure": {"cell": {"a": 9.255, "b": 9.823, "c": 11.109, "alpha": 76.17, "beta": 73.37, "gamma": 78.04}, "sites": [["Ba", "2i", 0.2764, 0.448, 0.8558], ["Ba", "2i", 0.2891, 0.5565, 0.443], ["Ba", "2i", 0.2897, 0.072, 0.4465], ["Ba", "2i", 0.3041, 0.9251, 0.8476], ["Al", "2i", 0.0481, 0.1605, 0.0073], ["Al", "2i", 0.0797, 0.292, 0.7068], ["Al", "2i", 0.0839, 0.7888, 0.7035], ["Al", "2i", 0.3696, 0.863, 0.2045], ["Al", "2i", 0.3973, 0.3659, 0.1866], ["B", "2i", 0.0605, 0.9243, 0.3369], ["B", "2i", 0.0685, 0.426, 0.3344], ["B", "2i", 0.3195, 0.151, 0.0915], ["B", "2i", 0.3823, 0.6585, 0.0601], ["B", "2i", 0.401, 0.2154, 0.6562], ["B", "2i", 0.4035, 0.7153, 0.645], ["O", "1a", 0, 0, 0], ["O", "2i", 0.0344, 0.562, 0.3595], ["O", "2i", 0.0372, 0.0622, 0.3529], ["O", "2i", 0.053, 0.6355, 0.6663], ["O", "2i", 0.0594, 0.1353, 0.6659], ["O", "2i", 0.0593, 0.2857, 0.8665], ["O", "2i", 0.0746, 0.7686, 0.8643], ["O", "2i", 0.2041, 0.8472, 0.3304], ["O", "2i", 0.214, 0.3568, 0.3209], ["O", "2i", 0.2408, 0.1173, 0.0185], ["O", "2i", 0.2741, 0.3138, 0.6346], ["O", "2i", 0.2756, 0.8153, 0.6274], ["O", "2i", 0.3243, 0.2898, 0.0887], ["O", "2i", 0.3624, 0.7981, 0.0747], ["O", "2i", 0.3814, 0.554, 0.1672], ["O", "2i", 0.3953, 0.0429, 0.1674], ["O", "2i", 0.4039, 0.6351, 0.939], ["O", "2i", 0.4217, 0.5838, 0.6215], ["O", "2i", 0.4371, 0.0916, 0.6162], ["O", "2i", 0.4831, 0.2482, 0.7308], ["O", "2i", 0.4957, 0.2475, 0.3013]], "relaxed_in": "r²SCAN", "starting_structure": "a calculated one from the Materials Project"}, "values": {"host_band_gap_eV": 6.25, "stable_charges": [1, 0], "further_charges_may_be_stable": true, "transition_levels": [{"charges": "+1/0", "above_valence_band_eV": null, "below_conduction_band_eV": null}], "formation_energy_with_fermi_level_at_valence_band_top_eV": {"+1": -3.51, "0": null, "-1": 7.61, "-2": 14.09}, "formation_energy_with_fermi_level_in_mid_gap_eV": -0.38, "growth_for_these_energies": {"favours_the_defect": "most", "chemical_potentials_from_elements_at_0_K_eV": {"La": -3.37, "Ba": -2.44}, "in_equilibrium_with": ["solid Ba₆Al₄(B₆O₁₃)(B₆O₁₄)(BO₃)₂", "solid Ba₇Al₆₄O₁₀₃ from the Materials Project", "solid Ba₂LaB₁₈ (structure by analogy)", "solid LaBO₃ from the Materials Project"]}, "unpaired_electrons": {"+1": 0, "0": 1}}, "ground_state": {"method": "r²SCAN", "program": "our DFT code", "energy_above_hull_meV_per_atom": 0, "magnetic_order": "none"}, "notes_on_the_results": {"notes": ["Charges from +1 to −3 were calculated, in a supercell of 71 atoms whose images lie 9.3 Å apart. There, at one mean-value k-point, away from Γ, VASP relaxed 22 defect structures with PBEsol, and then, with r²SCAN, the best at each charge that the defect held. A relaxation stops, often at its first step in the second functional, once it is predicted to gain under 4 meV more in the first or 8 meV in the second, and that gain is counted. One that runs out of steps may have up to 50 meV left. The size correction (after Kumagai and Oba) uses a static permittivity of 7.8 to 8.7 by axis. Of three sites it is on the one that is lowest at a charge of +1, by 0.23 and 0.81 eV in PBEsol. Its other charges were started only there, and on another site its levels may differ. Of the four sites that Ba has, only three were calculated.", "Aligned by the mean electrostatic potential, HSE06's valence-band top lies 0.87 eV below r²SCAN's, and its conduction-band bottom 0.28 eV above r²SCAN's, whose gap is 5.10 eV with the supercell's settings. Unless it is said below, a deep level stays put while those edges move, so its depth changes by that edge's shift.", "The formation energies and levels are from single points in our DFT code with r²SCAN, at the same k-point, on the structures that VASP relaxed: the perfect cell's and the defect's at charges of +1, 0, −1, −2 and −3, and also as the trapped electron distorts it. The elements' energies are our DFT code's too, as the chemical potentials are. The structures, the spins, the orbitals that decide which states count and the relaxation that follows a capture are VASP's. So are r²SCAN's own gap and band edges above.", "It isn't known whether the defect can turn negative.", "At a charge of +1, it has 9 O at 2.46 to 2.95 Å and 3 B at 3.00 to 3.28 Å, where Ba had 9 O at 2.69 to 2.99 Å and 3 B at 3.19 to 3.24 Å. At a charge of 0 the defect has the localised electron. 99% of its orbital is on one La. The La's 9 bonds to O, of 2.46 to 2.95 Å, lengthen by between 0.02 and 0.27 Å.", "At a charge of −1 it or the atoms near it can rearrange, but the best such structure that was found misses being stable by 0.55 eV where it comes nearest: it has 9 O at 2.28 to 2.86 Å and 2 B at 3.11 to 3.13 Å, where Ba had 9 O at 2.69 to 2.99 Å and 3 B at 3.19 to 3.24 Å (of which 1 B is now 3.57 Å away).", "The following capture's numbers are only for information, and aren't settled, since the energy of one of its two charges isn't. At a charge of 0 the defect can capture a hole from the valence-band top, which frees 4.32 eV. The atoms then move, by 4.0 amu^½ Å in mass-weighted distance, and give 1.30 eV to phonons, so the emission peaks at 3.01 eV. Of that relaxation, 0.47 eV is the correction for the cell's size, mostly for the ions' polarisation beyond it. The motion and its forces are only those within the cell. By the forces that set off that motion, the phonons' mean energy is 57 meV, and so the Huang–Rhys factor is 23. That makes the band 0.64 eV wide at half its height in the cold, and 0.72 eV at 300 K. The two states' parabolas cross 1.7 eV up, which is the classical barrier to capture without light. Any error in HSE06's gap passes into these energies.", "At a charge of 0 the electron settles on La, whose empty 4f levels r²SCAN puts too low, so that charge's energy and levels aren't settled.", "These numbers aren't settled, and are only for information. With the Fermi level at the valence-band top, the formation energy came out at 0.81 eV at a charge of 0. A localised carrier's energy is from an orbital of the distorted cell without it, and moves with its band edge from r²SCAN to HSE06. Counted from the valence-band top, the runs put the level (+1/0) at 4.32 eV.", "O₂ is taken as no richer than at 1000 K and 1 bar, and all else is at 0 K. With the Fermi level less than 3.51 eV above the valence-band top its energy is below zero, so it would form until it had pushed the Fermi level back.", "Only the nearest neighbours are listed, so longer bonds may be left out. HSE06 often makes so wide a gap too narrow, by a few tenths of an eV or, in the widest, by over 2 eV, so levels may lie further from one edge or both than is given, and one just inside the true gap may be missed. The edges' error also passes into the formation energies of charged states, and of those with a shallow or localised carrier.", "Since r²SCAN puts La's 4f levels too low, the charge of 0 may not be stable at all.", "At one or more charges, the potentials at the distant atoms, on which the correction for the supercell's size is aligned, disagree among themselves. So that correction is unusually uncertain there, and the values that it's likeliest to spoil aren't given."]}, "run_times": {"this_property": ["Our DFT code, r²SCAN single point (71 atoms, 12 k-points): 17 s on 16 vCPUs (AMD EPYC).", "Our DFT code, HSE06 single point with band energies (71 atoms, 6 k-points, bands at 3 k-points): 6.1 min on 32 vCPUs (AMD EPYC).", "Our DFT code, r²SCAN single point with band energies (71 atoms, 36 k-points, bands at 4 k-points): 32 s on 16 vCPUs (AMD EPYC).", "Our DFT code, r²SCAN DFPT Γ-point phonons, permittivity and Born charges with their ground state (71 atoms, 12 k-points, further k-points of its own for the field's response): 5.9 min on 16 vCPUs (AMD EPYC).", "pydefect, finite-size charge corrections, 30 runs: 2 to 4 s each on 4 vCPUs, summing to 69 s.", "Our DFT code, r²SCAN single point, 7 runs (71 atoms, 1 k-point): from 19 s to 62 s (spin-polarised) on 4 vCPUs (Intel Xeon), summing to 4.9 min.", "Our DFT code, r²SCAN single point with band energies (71 atoms, 36 k-points, bands at 11 k-points): 3.0 min on 16 vCPUs (Intel Xeon).", "Its runs, timed or not, include those on the perfect crystal, and any on an element, but not those behind its hull of competing phases."]}}